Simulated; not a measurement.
{"formula": "AsS", "space_group": "Pbcn", "property": "point defect", "of": {"defect": "S vacancy", "site": ["S", "8d", 0.1124, 0.3903, 0.5431]}, "method": {"name": "HSE06 supercell at one k-point, with the atoms held where r²SCAN+rVV10 left them after a search in PBEsol, and corrected for its size", "program": "VASP 6.6.1, with our DFT code for the band gap and the permittivities, and pydefect 0.10.1 for the correction", "known_error": "Seven anion vacancies' levels were 0.5 eV from measured ones on average."}, "notes": ["Charges from +2 to −2 were calculated, in a supercell of 128 atoms whose images lie 12.8 Å apart. There, at one mean-value k-point, away from Γ, VASP relaxed 17 defect structures with PBEsol, and then, with r²SCAN+rVV10, the best at each charge that the defect held. A relaxation stops, often at its first step in the second functional, once it is predicted to gain under 4 meV more in the first or 8 meV in the second, and that gain is counted. One that runs out of steps may have up to 50 meV left. The size correction (after Kumagai and Oba) uses a static permittivity of 8.9 to 16.7 by axis. Of three sites it is on the one that is lowest at a charge of 0, by 0.21 and 0.24 eV in PBEsol. Its other charges were started only there, and on another site its levels may differ. Of the four sites that S has, only three were calculated."], "caution": "The crystal's structure or ground state is in some doubt; see the notes after the results.", "structure": {"cell": {"a": 7.481, "b": 10.343, "c": 18.463}, "sites": [["As", "8d", 0.1215, 0.1419, 0.202], ["As", "8d", 0.1283, 0.3723, 0.7936], ["As", "8d", 0.13, 0.0904, 0.9069], ["As", "8d", 0.1363, 0.393, 0.0338], ["S", "8d", 0.1124, 0.3903, 0.5431], ["S", "8d", 0.1161, 0.0672, 0.666], ["S", "8d", 0.1339, 0.1153, 0.4487], ["S", "8d", 0.1354, 0.4175, 0.3257]], "relaxed_in": "r²SCAN+rVV10", "starting_structure": "a calculated one from the Open Quantum Materials Database"}, "values": {"host_band_gap_eV": 1.21, "stable_charges": [0], "transition_levels": []}, "ground_state": {"method": "r²SCAN+rVV10", "program": "our DFT code", "energy_above_hull_meV_per_atom": 24, "magnetic_order": "none"}, "notes_on_the_results": {"notes": ["VASP then ran HSE06 on two of the defect's structures and on the perfect cell, with the atoms held. Those are the states that were stable in r²SCAN or might become so, and the hybrid hasn't tested any other charge. The valence-band top is the perfect cell's highest level, moved by r²SCAN's step from its k-point to the true top, and the gap of 1.2 eV is HSE06's by our DFT code.", "The defect is neutral at every Fermi level, with no level found in the gap. No positive state was found to be stable in the gap. No negative state was found to be stable in the gap (though the crossing (0/−2) lies only 0.36 eV inside the conduction band).", "Counting from the valence-band top, the study from r²SCAN+rVV10's energies, in the same gap, has no level in the gap.", "At a charge of 0, its 2 nearest As (at first 2.25 to 2.34 Å away) move about 0.2 Å inwards, and two As have formed a bond of 2.59 Å.", "The remaining notes are on the crystal's structure and ground state.", "The crystal lies 24 meV per atom above another structure of this formula, a measured one (COD 4102905) in space group P2_1/c, made of separate As₄S₄ molecules.", "At its size, the gap in r²SCAN+rVV10 is typically 20 to 40% too narrow, by our tests, and can be under half the real one."]}, "run_times": {"this_property": ["Our DFT code, r²SCAN single point, 2 runs (64 atoms): 16 s (8 k-points) and 33 s (30 k-points) on 16 vCPUs (AMD EPYC).", "Our DFT code, r²SCAN single point with band energies, 5 runs (64 atoms): from 25 s (24 k-points, bands at 4 k-points) to 57 s (24 k-points, bands at 36 k-points) on 16 vCPUs (AMD EPYC), summing to 2.8 min.", "Our DFT code, HSE06 single point with band energies (64 atoms, 4 k-points, bands at 1 k-point): 9.2 min on 32 vCPUs (AMD EPYC).", "Our DFT code, r²SCAN DFPT Γ-point phonons, permittivity and Born charges with their ground state (64 atoms, 30 k-points, further k-points of its own for the field's response): 17 min on 16 vCPUs (AMD EPYC).", "pydefect, finite-size charge corrections, 13 runs: 2 to 3 s each on 4 vCPUs (AMD EPYC), summing to 30 s.", "Its runs, timed or not, include those on the perfect crystal, and the semilocal search for the defect's structures."]}}